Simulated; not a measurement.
{"formula": "BaCuSi2As3", "space_group": "Pnma", "property": "electric field gradients and quadrupole couplings", "method": {"name": "r²SCAN", "program": "dft", "known_error": "In our tests on 74 crystals, 83 quadrupole couplings of various elements lay typically 10% from the measured ones, and within 25% four times in five, though small ones can be far off."}, "notes": ["The gradients are for atoms at rest. Vzz is the tensor's principal value of largest size. A coupling is the size of eQVzz/h, for the isotope's tabulated quadrupole moment Q (Stone, IAEA, INDC(NDS)-0833, 2021). A site's number counts its element's sites in the structure's order."], "values": {"sites": {"Ba": {"Vzz_1e21_V_per_m2": -3.76, "asymmetry": 0.03, "isotope": "137Ba", "quadrupole_coupling_size_MHz": 21.5, "highest_NQR_line_MHz": 10.7}, "Cu": {"Vzz_1e21_V_per_m2": 5.47, "asymmetry": 0.1, "Vzz_axis": "at 73° to its shortest bond (to As)", "isotope": "63Cu", "quadrupole_coupling_size_MHz": 29.1, "highest_NQR_line_MHz": 14.6}, "Si": {"Vzz_1e21_V_per_m2": -2.42, "asymmetry": 0.26}, "As1": {"Vzz_1e21_V_per_m2": -15.6, "asymmetry": 0.06, "isotope": "75As", "quadrupole_coupling_size_MHz": 118, "highest_NQR_line_MHz": 58.9}, "As2": {"Vzz_1e21_V_per_m2": -13.0, "asymmetry": 0.73, "isotope": "75As", "quadrupole_coupling_size_MHz": 97.9, "highest_NQR_line_MHz": 53.1}}}, "structure": {"cell": {"a": 13.529, "b": 10.498, "c": 4.562}, "sites": [["Ba", "4c", 0.247, 0.25, 0.0009], ["Cu", "4c", 0.0378, 0.25, 0.5584], ["Si", "8d", 0.0151, 0.5604, 0.7886], ["As", "4c", 0.4275, 0.25, 0.5129], ["As", "8d", 0.1325, 0.0513, 0.4984]], "relaxed_in": "r²SCAN", "starting_structure": "a calculated one from the Open Quantum Materials Database"}, "ground_state": {"method": "r²SCAN", "program": "dft", "energy_above_hull_meV_per_atom": 2, "magnetic_order": "none"}, "notes_on_the_results": {"notes": ["Among the atoms of Cu, Vzz lies along 2 different directions.", "By Löwdin's projections, Cu's d orbitals hold 9.77 electrons, and dxy + dx²−y² − (dxz + dyz)/2 − dz² is −0.01, with z along the axis of Vzz. These counts move charge from anions to cations, so they compare only between sites with like neighbours, and to about 0.03 electron. A positive imbalance makes Vzz more positive, but uneven p orbitals, which aren't counted, often outweigh it.", "The remaining notes are on the crystal's structure and ground state.", "At its size, the gap in r²SCAN is typically 20 to 40% too narrow, by our tests, and can be under half the real one."]}, "run_times": {"this_property": ["r²SCAN single point with electric field gradients (28 atoms, 72 k-points): 27 s on 16 vCPUs (Intel Xeon).", "r²SCAN single point (28 atoms, 72 k-points): 27 s on 16 vCPUs (Intel Xeon).", "Together these used 14 vCPU-minutes."]}}